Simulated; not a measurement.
{"subject": "SnO₂ with As on 6.25% of the Sn sites (1.7×10²¹ cm⁻³)", "series": ["Dopants on 6.25% of the Sn sites of SnO₂ (1.7×10²¹ cm⁻³)", "As on Sn in SnO₂"], "host": {"name": "SnO₂", "space_group": "P4_2/mnm", "conventional_vectors_ang": {"a": [4.759, 0.0, 0.0], "b": [0.0, 4.759, 0.0], "c": [0.0, 0.0, 3.201]}, "about": "Its lattice was relaxed beforehand in our DFT code, with r²SCAN.", "conduction_edge_at": "Γ", "valence_edge_at": "Γ"}, "cell": {"about": "One neutral dopant in a periodic cell with the undoped lattice, so the dopants form an ordered array, all of them substitutional, with no pairs, clusters or compensating defects. It doesn't show whether so much can be dissolved, or how much of it would be active in a real sample. In particular, one neutral dopant can't form a negative DX centre by taking another's electron.", "formula": "Sn15O32As", "nearest_dopants_apart_ang": 9.3, "vectors_ang": [[4.759, 4.759, 6.402], [-4.759, 4.759, -6.402], [-4.759, -4.759, 6.402]]}, "structure": {"method": "r²SCAN in VASP 6.6.1 (our patched build), on a k-mesh of 3×3×3, through Γ, with our own optimiser. PBEsol first relaxed 6 starts with no symmetry in a cell of 72 atoms: the dopant on its site, with its neighbours moved out or in, with a bond broken in either of two ways, and shaken. r²SCAN then relaxed the lowest few there, each with the symmetry that it nearly had, and the best once more with no symmetry and a bond stretched. The lowest, and up to three others that might be lower at this concentration, were then relaxed in this cell. A form with less symmetry is taken only if it's lower by about 0.03 eV. In r²SCAN, a dopant whose valence differs from the replaced atom's began with a moment, and unless one is given lost it, or was lower without it. A hybrid's own relaxation, which wasn't run, might trap a carrier that this leaves free.", "site": "Sn site, beside 6 O", "point_group": "mmm", "keeps_the_site's_symmetry": true, "dopant's_move_ang": 0.0, "bonds_ang": ["O 1.927", "O 1.927", "O 1.930", "O 1.930", "O 1.930", "O 1.930"], "the_replaced_atom's_bonds_ang": ["O 2.058", "O 2.058", "O 2.067", "O 2.067", "O 2.067", "O 2.067"], "atoms_near_the_dopant_ang": ["As 0.000 0.000 0.000", "O 1.363 1.363 0.000", "O -1.363 -1.363 0.000", "O -0.884 0.884 1.471", "O 0.884 -0.884 -1.471", "O 0.884 -0.884 1.471", "O -0.884 0.884 -1.471", "Sn 0.000 0.000 3.175", "Sn 0.000 0.000 -3.175", "O -3.329 1.473 0.000", "O -1.473 3.329 0.000", "O 1.473 -3.329 0.000", "O 3.329 -1.473 0.000", "Sn 2.356 2.356 1.598", "Sn -2.355 -2.355 -1.598", "Sn -2.355 -2.355 1.598", "Sn 2.356 2.356 -1.598", "Sn -2.378 2.378 1.588", "Sn 2.378 -2.378 -1.588", "Sn 2.378 -2.378 1.588", "Sn -2.378 2.378 -1.588", "O 1.451 1.451 3.207", "O -1.451 -1.451 -3.207", "O 1.451 1.451 -3.207", "O -1.451 -1.451 3.207"]}, "lattice_strain": {"method": "r²SCAN in VASP 6.6.1 (our patched build): the doped cell's stress, less the undoped cell's and corrected for the plane waves' cutoff and the forces left on its atoms, over the host's stiffness. This is the strain that would free the cell, to first order, averaged over the dopant's orientations. It includes the free carriers' own effect. The bands below are at the undoped lattice, and the gap's further change is the undoped host's under this strain, in r²SCAN.", "known_error": "Against measured lattices, for 17 dopants in Si, Ge, diamond, GaAs, GaSb and two oxides, the median error in the strain over the dopants' density was 0.25 Å³, or 9%, with every sign right, which passed our check. In those oxides, Nb's in SrTiO₃ was 1% too large, and Sn's in In₂O₃ 37% too small. It has no layered host.", "mean_linear_strain_percent": -0.174, "by_axis_percent": {"across c": -0.16, "along c": -0.201}, "linear_strain_over_the_dopants'_density_ang3": -1.01, "gap's_further_change_eV": 0.062}, "bands": {"method": "Each method is a self-consistent run in VASP 6.6.1 (our patched build) on the structure above, with a Gaussian smearing of 0.08 eV and no spin–orbit coupling. Our own script unfolds its orbitals by projecting them on the host's Bloch states. A doped cell's band edge is where most of the weight of the host's edge state has gone, so the dopant's own states may lie in the gap beyond it. Where the dopant splits degenerate states, an edge or valley is the mean of those that fold onto one k-point of the cell. Changes are from the same cell with no dopant, and an edge's own shift is against the mean potential at the cores of the host's atoms beyond the dopant's neighbours. A share on an atom is that of the weight within all the atoms' spheres. Carriers count as free where over half of their orbital (or 35%, if that gives a whole number of them) lies on the host's few states nearest the edge, or nearly all on its nearest dozen, and the edge itself holds some. Two filled orbitals that share one such state evenly count as one. The plane waves reach 430 eV, with the PAW files As_GW, O_GW and Sn_d. The undoped host's Fermi surface for that many carriers comes from fine k-meshes of its primitive cell, in the same method, at 0 K, and gives the rigid bands' values. The unfolded band's shift and slope at one pair of k-points then give the values with the dopant, and those with the same carriers in a uniform background in its place. Those points lie away from the array's Bragg planes, on HSE06's surface for the nearest of 0.5, 1, 2 or 3 carriers in the cell. An ordered array also slows an orbital just by mixing in the host's states that it folds nearby, as a random alloy wouldn't. So the slope is divided by that which the same mixture of up to 14 of the nearest would have in the rigid bands. The Fermi level and the edges keep the array's repulsion between those states, except among nearly level ones, whose mean is taken. The optical mass is ne²/ε₀ωp², with ωp unscreened, so a measured plasma edge lies lower by about √ε∞. It has no enhancement by phonons. None of these functionals has the carriers' dynamical screening, which narrows a real doped crystal's gap, and only the hybrid has part of their exchange. The absorption edge is the lowest vertical transition that the carriers don't block, whether or not it's allowed, with no excitons or band tails. The band that holds no carriers is taken to shift as its edge does.", "known_error": "The masses missed our check against measured plasma energies: for 10 pairs of host and dopant, HSE06's median error was 32%, and the meta-GGAs' 19 to 34%. In HSE06, Mo in In₂O₃ got no mass, and counts as a miss. P in Ge was within 1%, Sn in In₂O₃ about 10% too light, C in GaAs 45% too heavy, and Nb in SrTiO₃ 65% too light. Two labs' masses for Al in ZnO themselves differ by a factor of 1.8. The rise of the absorption edge, or of the Fermi level over the valence edge, missed our check: for 10 donors in oxides and GaN, HSE06's was always above the measured one, by a median of 0.24 eV, or 82%, and the meta-GGAs' by 0.23 to 0.29 eV. It had the right order in 39 of the 41 pairs of one lab's samples that differ by over 0.05 eV. The gap's narrowing by carriers missed our check: for Si in β-Ga₂O₃ and Zn in GaAs, HSE06 gave only about 12% of that inferred from measurements, and the meta-GGAs about 5%. In our tests on F in ZnO and Al in Si, a cutoff of 620 eV with finer grids moved the meta-GGAs' change of gap, Fermi level and mass by at most 1%. For Al in 54 atoms of Si, a finer k-mesh moved HSE06's by 3%, 1% and under 1%. The array's shape matters. For 147 dopants in two shapes of cell, scaled to one concentration, r²SCAN's change of gap differed by a median of 0.012 eV (28% of it), and for one in ten by over 0.04 eV, or more than its own size. Between two shapes of cell, for 120 donors and acceptors in r²SCAN, the dopant's effect on the Fermi level differed by a median of 0.006 eV (2% of its depth), and for one in ten by over 0.04 eV (9%). Its effect on the mass differed by under 4% of the mass for nine in ten.", "HSE06, a screened hybrid": {"k_mesh": "2×2×2, shifted off Γ", "spin": "It was run without spin.", "outcome": "Each dopant gives 1 free electron to the host's conduction band, or 1.7×10²¹ cm⁻³.", "undoped_gap_eV": 2.827, "gap_change_eV": -0.647, "conduction_edge": {"shift_eV": -0.645, "weight_kept_percent": 87, "on_the_dopant_percent": 9.4, "split_between": [{"shift_eV": -0.645, "weight_percent": 87}, {"shift_eV": 2.194, "weight_percent": 11}]}, "valence_edge": {"shift_eV": 0.002, "weight_kept_percent": 99, "on_the_dopant_percent": 0.0}, "free_electrons": {"with_the_dopant": {"fermi_level_above_the_conduction_edge_eV": 1.481, "fermi_level_above_the_valence_edge_eV": 3.661, "absorption_edge's_rise_eV": 1.067, "optical_mass_in_electron_masses": 0.429, "unscreened_plasma_energy_eV": 2.35}, "undoped_in_a_uniform_background": {"gap_change_eV": -0.156, "fermi_level_above_the_conduction_edge_eV": 1.672, "absorption_edge's_rise_eV": 1.749, "optical_mass_in_electron_masses": 0.418, "unscreened_plasma_energy_eV": 2.38}, "undoped_with_rigid_bands": {"fermi_level_above_the_conduction_edge_eV": 1.62, "absorption_edge's_rise_eV": 1.853, "optical_mass_in_electron_masses": 0.43, "optical_mass_by_axis": {"across c": 0.463, "along c": 0.376}, "unscreened_plasma_energy_eV": 2.35, "states_at_the_fermi_level_per_eV_cm3": 2.1e+21}}, "band_at_the_fermi_surface": {"slope_over_the_undoped_band's": 1.0, "with_only_the_seven_nearest_put_down_to_the_array": 0.9, "with_the_array's_own_slowing": 0.7, "weight_kept_percent": 60, "on_the_dopant_percent": 19.0, "mostly_in_its_shell": "s", "on_the_replaced_atom_when_undoped_percent": 3.3}, "notes": ["The dopant's effect on the Fermi level's depth is uncertain, as another method's note shows.", "The mass with the dopant is rough, and may change much with the cell, since the band keeps only 60% of its weight at the sampled k-points."]}, "r²SCAN, a meta-GGA": {"k_mesh": "5×5×5, through Γ", "spin": "It was run without spin.", "outcome": "Each dopant gives 1 free electron to the host's conduction band, or 1.7×10²¹ cm⁻³.", "undoped_gap_eV": 1.787, "gap_change_eV": -0.502, "conduction_edge": {"shift_eV": -0.494, "weight_kept_percent": 87, "on_the_dopant_percent": 9.3, "split_between": [{"shift_eV": -0.494, "weight_percent": 87}, {"shift_eV": 2.058, "weight_percent": 11}]}, "valence_edge": {"shift_eV": 0.008, "weight_kept_percent": 99, "on_the_dopant_percent": 0.0}, "free_electrons": {"with_the_dopant": {"fermi_level_above_the_conduction_edge_eV": 1.397, "fermi_level_above_the_valence_edge_eV": 2.683, "absorption_edge's_rise_eV": 1.131, "optical_mass_in_electron_masses": 0.474, "unscreened_plasma_energy_eV": 2.24}, "undoped_in_a_uniform_background": {"gap_change_eV": -0.012, "fermi_level_above_the_conduction_edge_eV": 1.587, "absorption_edge's_rise_eV": 1.812, "optical_mass_in_electron_masses": 0.453, "unscreened_plasma_energy_eV": 2.29}, "undoped_with_rigid_bands": {"fermi_level_above_the_conduction_edge_eV": 1.58, "absorption_edge's_rise_eV": 1.816, "optical_mass_in_electron_masses": 0.454, "optical_mass_by_axis": {"across c": 0.488, "along c": 0.398}, "unscreened_plasma_energy_eV": 2.29, "states_at_the_fermi_level_per_eV_cm3": 2.3e+21}, "rigid_bands'_change_with_spin_orbit_coupling": {"fermi_level's_depth_eV": -0.001, "optical_mass_percent": 0}}, "band_at_the_fermi_surface": {"slope_over_the_undoped_band's": 0.96, "with_only_the_seven_nearest_put_down_to_the_array": 0.85, "with_the_array's_own_slowing": 0.65, "weight_kept_percent": 57, "on_the_dopant_percent": 19.0, "mostly_in_its_shell": "s", "on_the_replaced_atom_when_undoped_percent": 3.2}, "notes": ["The dopant's effect on the Fermi level's depth is uncertain. Against the uniform background it's -0.19 eV by the sampled k-points, but -0.24 eV by the two cells' own k-meshes, of a depth of 1.40 eV.", "The mass with the dopant is rough, and may change much with the cell, since the band keeps only 57% of its weight at the sampled k-points."]}, "TASK, a meta-GGA made for band gaps": {"k_mesh": "5×5×5, through Γ", "spin": "It was run without spin.", "outcome": "Each dopant gives 1 free electron to the host's conduction band, or 1.7×10²¹ cm⁻³.", "undoped_gap_eV": 2.658, "gap_change_eV": -0.609, "conduction_edge": {"shift_eV": -0.585, "weight_kept_percent": 84, "on_the_dopant_percent": 11.0, "split_between": [{"shift_eV": -0.585, "weight_percent": 83}, {"shift_eV": 1.862, "weight_percent": 14}]}, "valence_edge": {"shift_eV": 0.024, "weight_kept_percent": 99, "on_the_dopant_percent": 0.0}, "free_electrons": {"with_the_dopant": {"fermi_level_above_the_conduction_edge_eV": 1.249, "fermi_level_above_the_valence_edge_eV": 3.298, "absorption_edge's_rise_eV": 0.881, "optical_mass_in_electron_masses": 0.476, "unscreened_plasma_energy_eV": 2.24}, "undoped_in_a_uniform_background": {"gap_change_eV": -0.03, "fermi_level_above_the_conduction_edge_eV": 1.505, "absorption_edge's_rise_eV": 1.716, "optical_mass_in_electron_masses": 0.456, "unscreened_plasma_energy_eV": 2.28}, "undoped_with_rigid_bands": {"fermi_level_above_the_conduction_edge_eV": 1.494, "absorption_edge's_rise_eV": 1.735, "optical_mass_in_electron_masses": 0.458, "optical_mass_by_axis": {"across c": 0.49, "along c": 0.406}, "unscreened_plasma_energy_eV": 2.28, "states_at_the_fermi_level_per_eV_cm3": 2.3e+21}}, "band_at_the_fermi_surface": {"slope_over_the_undoped_band's": 0.96, "with_only_the_seven_nearest_put_down_to_the_array": 0.84, "with_the_array's_own_slowing": 0.58, "weight_kept_percent": 51, "on_the_dopant_percent": 23.0, "mostly_in_its_shell": "s", "on_the_replaced_atom_when_undoped_percent": 3.3}, "notes": ["The dopant's effect on the Fermi level's depth is uncertain. Against the uniform background it's -0.26 eV by the sampled k-points, but -0.31 eV by the two cells' own k-meshes, of a depth of 1.25 eV.", "The mass with the dopant is rough, and may change much with the cell, since the band keeps only 51% of its weight at the sampled k-points."]}, "LAK, a meta-GGA made for gaps and bonding": {"k_mesh": "5×5×5, through Γ", "spin": "It was run without spin.", "outcome": "Each dopant gives 1 free electron to the host's conduction band, or 1.7×10²¹ cm⁻³.", "undoped_gap_eV": 2.191, "gap_change_eV": -0.536, "conduction_edge": {"shift_eV": -0.524, "weight_kept_percent": 86, "on_the_dopant_percent": 10.0, "split_between": [{"shift_eV": -0.524, "weight_percent": 86}, {"shift_eV": 1.988, "weight_percent": 12}]}, "valence_edge": {"shift_eV": 0.013, "weight_kept_percent": 99, "on_the_dopant_percent": 0.0}, "free_electrons": {"with_the_dopant": {"fermi_level_above_the_conduction_edge_eV": 1.33, "fermi_level_above_the_valence_edge_eV": 2.985, "absorption_edge's_rise_eV": 1.03, "optical_mass_in_electron_masses": 0.472, "unscreened_plasma_energy_eV": 2.24}, "undoped_in_a_uniform_background": {"gap_change_eV": -0.004, "fermi_level_above_the_conduction_edge_eV": 1.542, "absorption_edge's_rise_eV": 1.775, "optical_mass_in_electron_masses": 0.453, "unscreened_plasma_energy_eV": 2.29}, "undoped_with_rigid_bands": {"fermi_level_above_the_conduction_edge_eV": 1.537, "absorption_edge's_rise_eV": 1.774, "optical_mass_in_electron_masses": 0.454, "optical_mass_by_axis": {"across c": 0.489, "along c": 0.397}, "unscreened_plasma_energy_eV": 2.29, "states_at_the_fermi_level_per_eV_cm3": 2.3e+21}}, "band_at_the_fermi_surface": {"slope_over_the_undoped_band's": 0.96, "with_only_the_seven_nearest_put_down_to_the_array": 0.85, "with_the_array's_own_slowing": 0.63, "weight_kept_percent": 55, "on_the_dopant_percent": 21.0, "mostly_in_its_shell": "s", "on_the_replaced_atom_when_undoped_percent": 3.4}, "notes": ["The dopant's effect on the Fermi level's depth is uncertain. Against the uniform background it's -0.21 eV by the sampled k-points, but -0.26 eV by the two cells' own k-meshes, of a depth of 1.33 eV.", "The mass with the dopant is rough, and may change much with the cell, since the band keeps only 55% of its weight at the sampled k-points."]}, "agreement": "The methods agree on the number of free carriers. At the undoped lattice the gap narrows in HSE06, r²SCAN, TASK and LAK. Against the rigid bands', the optical mass changes by no more than 8% in HSE06, r²SCAN, TASK and LAK."}, "run_times": ["PBEsol relaxation of a doped cell in VASP, 6 runs (72 atoms): 323 to 710 s each on 8 vCPUs (AMD EPYC, Intel Xeon).", "r²SCAN relaxation of a doped cell in VASP, 2 runs (72 atoms): 559 to 2,911 s each on 32 vCPUs (AMD EPYC).", "r²SCAN relaxation of a doped cell in VASP (48 atoms): 837 s on 16 vCPUs (Intel Xeon).", "r²SCAN bands of the doped cell in VASP (48 atoms): 553 s on 32 vCPUs (Intel Xeon).", "r²SCAN stress of the doped cell in VASP (48 atoms): 780 s on 32 vCPUs (AMD EPYC).", "r²SCAN stress of the undoped cell in VASP (48 atoms): 475 s on 32 vCPUs (AMD EPYC).", "r²SCAN bands of the undoped cell in VASP (48 atoms): 468 s on 32 vCPUs (AMD EPYC).", "r²SCAN bands of the undoped cell with carriers in a uniform background in VASP (48 atoms): 519 s on 32 vCPUs (AMD EPYC).", "TASK bands of the doped cell in VASP (48 atoms): 774 s on 32 vCPUs (AMD EPYC).", "TASK bands of the undoped cell in VASP (48 atoms): 448 s on 32 vCPUs (AMD EPYC).", "TASK bands of the undoped cell with carriers in a uniform background in VASP (48 atoms): 723 s on 32 vCPUs (AMD EPYC).", "LAK bands of the doped cell in VASP (48 atoms): 637 s on 32 vCPUs (Intel Xeon).", "LAK bands of the undoped cell in VASP (48 atoms): 436 s on 32 vCPUs (AMD EPYC).", "LAK bands of the undoped cell with carriers in a uniform background in VASP (48 atoms): 501 s on 32 vCPUs (AMD EPYC).", "HSE06 bands of the doped cell in VASP (48 atoms): 2,475 s on 32 vCPUs (AMD EPYC).", "HSE06 bands of the undoped cell in VASP (48 atoms): 1,456 s on 32 vCPUs (Intel Xeon).", "HSE06 bands of the undoped cell with carriers in a uniform background in VASP (48 atoms): 2,995 s on 32 vCPUs (AMD EPYC)."]}